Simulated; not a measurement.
{"formula": "Rb5InBr6", "space_group": "C2/m", "property": "electric field gradients and quadrupole couplings", "method": {"name": "r²SCAN+rVV10", "program": "dft", "known_error": "In our tests on 74 crystals, 83 quadrupole couplings of various elements lay typically 10% from the measured ones, and within 25% four times in five, though small ones can be far off."}, "notes": ["The gradients are for atoms at rest. Vzz is the tensor's principal value of largest size. A coupling is the size of eQVzz/h, for the isotope's tabulated quadrupole moment Q (Stone, IAEA, INDC(NDS)-0833, 2021). A site's number counts its element's sites in the structure's order.", "Spin–orbit coupling is left out, which can move the gradients at and beside In. In our tests it moved some heavy elements' by next to nothing, and Bi's in Bi₂Se₃ by over half.", "The remaining notes are on the crystal's structure and ground state.", "The gap of a halide in r²SCAN+rVV10 is typically 25 to 35% too narrow, by our tests."], "caution": "Some of these results are doubtful; see the notes after them.", "values": {"sites": {"Rb1": {"Vzz_1e21_V_per_m2": -0.86, "asymmetry": 0.8, "isotope": "87Rb", "quadrupole_coupling_size_MHz": 2.79, "highest_NQR_line_MHz": 1.54}, "Rb2": {"Vzz_1e21_V_per_m2": -0.52, "asymmetry": 0.36, "isotope": "87Rb", "quadrupole_coupling_size_MHz": 1.69, "highest_NQR_line_MHz": 0.862}, "Rb3": {"Vzz_1e21_V_per_m2": 0.45, "asymmetry": 0.02, "isotope": "87Rb", "quadrupole_coupling_size_MHz": 1.45, "highest_NQR_line_MHz": 0.725}, "In": {"Vzz_1e21_V_per_m2": -0.105, "asymmetry": 0.4, "isotope": "115In", "quadrupole_coupling_size_MHz": 1.96, "highest_NQR_line_MHz": 0.323}, "Br1": {"Vzz_1e21_V_per_m2": 3.49, "asymmetry": 0.11, "Vzz_axis": "along its bonds to In and Rb", "isotope": "79Br", "quadrupole_coupling_size_MHz": 26.0, "highest_NQR_line_MHz": 13.0}, "Br2": {"Vzz_1e21_V_per_m2": 3.45, "asymmetry": 0.06, "Vzz_axis": "along its bonds to In and Rb", "isotope": "79Br", "quadrupole_coupling_size_MHz": 25.8, "highest_NQR_line_MHz": 12.9}}}, "structure": {"cell": {"a": 8.326, "b": 14.422, "c": 8.326, "beta": 109.47}, "sites": [["Rb", "2a", 0, 0, 0], ["Rb", "4g", 0, 0.333, 0], ["Rb", "4h", 0, 0.1666, 0.5], ["In", "2d", 0, 0.5, 0.5], ["Br", "4i", 0.2546, 0, 0.7465], ["Br", "8j", 0.2462, 0.3361, 0.7469]], "relaxed_in": "r²SCAN+rVV10", "starting_structure": "a calculated one from the Alexandria database"}, "ground_state": {"method": "r²SCAN+rVV10", "program": "dft", "energy_above_hull_meV_per_atom": 21, "magnetic_order": "none"}, "notes_on_the_results": {"notes": ["By Löwdin's projections, Br1's p orbital along the axis of Vzz holds 1.86 electrons, and the two across it 1.93 each on average; Br2's p orbital along the axis of Vzz holds 1.86 electrons, and the two across it 1.93 each on average. These counts move charge from anions to cations, so they compare only between sites with like neighbours, and to about 0.03 electron. In our tests an imbalance of under 0.2 electron followed the gradient poorly.", "Where the asymmetry is near 1, Vzz's sign and axis say little."]}, "run_times": {"this_property": ["r²SCAN+rVV10 single point with electric field gradients (12 atoms, 100 k-points): 14 s on 16 vCPUs (Intel Xeon).", "r²SCAN+rVV10 single point (12 atoms, 100 k-points): 15 s on 16 vCPUs (Intel Xeon).", "Together these used 7.7 vCPU-minutes."]}}